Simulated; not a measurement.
{"material": "amorphous C₇₈H₂₂ at 2.332 g/cm³", "family": "covalent amorphous films", "design": {"base": "C", "second": "H", "second_percent": 22, "third": null, "third_percent": 0, "fourth": null, "fourth_percent": 0, "packing": 78}, "nominal_atomic_percent": {"C": 78.0, "H": 22.0}, "method": "One cell of this glass, which learned potentials quenched from the melt and DFT then relaxed. One cell's values scatter about the glass's. Springs hindered gas molecules from forming while it was hot, and where there is Si they also hinder any O from bonding to C or H. The density is an input. So fast a quench leaves far more dangling bonds than a real film has, and the composition may really crystallise or unmix. VASP then calculated the cells in r²SCAN+rVV10 at one k-point, without spin. A cell counts as relaxed if no force is over 0.15 eV/Å. A learned potential proposes how the ions follow a strain or a field, and directions in which it slides are pinned. That can leave one cell's modulus a fifth too high. The moduli are Voigt's averages, an upper bound. Neighbours are counted within 0.4 Å of the sum of their covalent radii but not across four-membered rings, and their means are over the atoms other than hydrogen. The mean bond length averages each kind of bond's median, and leaves out bonds to hydrogen. The formation energy is from the elements' crystals and molecules, whose runs had their own cutoff and k-meshes, with no correction. The electrons' responses are plain r²SCAN's. The spectrum is of independent electrons on a finer mesh, with the empty bands raised by HSE06's shift. The index is at 633 nm, from ε∞ in a finite field, with that spectrum's dispersion. A defect's absorption can pull a cell's index below √ε∞.", "check_against_measurements": {"summary": "Against measurements on deposited films, at their measured densities, this method's mean error, and its root-mean-square error in a change, were: Young's modulus 15% high and 31% (9 cases, and 4 with no value); index 31% high and 76% (10 cases, and 7 with no value); dielectric constant κ 4% low and 23% (13 cases, and 1 with no value). Over amorphous materials of all sorts, they were 1% high and 2% for 50 bond lengths, and 1% high and 13% for 53 coordination numbers. The index did no better than predicting no change. No formation energy or thermal conductivity was compared.", "properties": {"Young's modulus": {"bar": "missed, with an error in a change of 31%, against a bar of 22% and 143% for predicting no change", "least_change_taken_as_resolved": "37%"}, "dielectric constant κ": {"bar": "missed, with an error in a change of 23%, against a bar of 15% and 40% for predicting no change", "least_change_taken_as_resolved": "27%"}, "mean bond length": {"bar": "missed, with an error in a change of 2.7% among films, against a bar of 2% and 22% for predicting no change", "least_change_taken_as_resolved": "4%"}, "mean coordination number": {"bar": "missed, with an error in a change of 13% (15% among films), against a bar of 10% and 69% for predicting no change", "least_change_taken_as_resolved": "17%"}}, "failed": {"refractive index": "an error in a change of 76%, against a bar of 3.5% and 18% for predicting no change"}}, "atoms_in_the_cell": {"C": 92, "H": 26}, "density_g_per_cm3": 2.332, "youngs_modulus_gpa": 330.486, "mean_coordination": 3.5, "mean_bond_length_angstrom": 1.499, "formation_energy_ev_per_atom": 0.361, "pressure_gpa": 4.663, "bulk_modulus_gpa": 199.314, "shear_modulus_gpa": 135.042, "failures": [], "structure_from_the_learned_potential": {"cubic_cell_side_angstrom": 9.304, "positions_angstrom": {"C": [[0.192, 0.662, 0.071], [0.533, 6.535, 1.233], [0.889, 8.49, 7.45], [2.495, 3.478, 8.437], [7.239, 8.643, 6.317], [8.396, 6.846, 7.491], [9.268, 4.615, 5.26], [5.243, 0.447, 7.187], [2.174, 9.082, 6.896], [8.441, 0.835, 0.915], [8.214, 2.819, 2.522], [3.029, 0.29, 9.169], [8.067, 8.332, 5.079], [2.158, 8.805, 2.402], [1.083, 5.171, 1.764], [2.17, 9.076, 5.372], [5.689, 6.487, 9.024], [9.251, 6.176, 3.487], [7.602, 5.21, 1.442], [4.748, 2.521, 8.497], [5.45, 7.541, 3.904], [6.56, 4.259, 0.987], [6.991, 6.607, 1.967], [5.834, 6.886, 1.142], [0.207, 7.546, 6.791], [7.971, 7.783, 1.923], [7.504, 1.4, 4.373], [4.924, 3.638, 2.655], [7.2, 7.665, 7.365], [0.856, 8.392, 3.11], [6.24, 1.267, 5.122], [5.763, 5.718, 5.401], [8.531, 2.395, 4.886], [0.412, 8.595, 8.848], [0.665, 4.965, 7.684], [5.904, 4.816, 6.372], [6.71, 3.592, 6.089], [0.693, 3.981, 3.976], [7.002, 2.125, 3.132], [6.029, 3.211, 3.661], [3.369, 1.728, 2.711], [0.178, 4.883, 2.922], [0.866, 1.43, 3.165], [1.788, 2.251, 7.897], [3.187, 8.181, 3.288], [3.6, 3.059, 2.736], [0.181, 2.932, 0.451], [3.74, 7.538, 0.539], [1.253, 8.123, 4.603], [2.114, 1.051, 2.686], [4.267, 1.587, 7.298], [0.774, 1.956, 9.007], [0.658, 4.211, 6.497], [1.262, 7.533, 0.309], [2.404, 8.32, 0.88], [8.273, 2.362, 1.094], [7.9, 3.781, 5.109], [0.614, 4.388, 0.564], [3.422, 6.661, 5.214], [6.284, 0.371, 6.284], [2.731, 1.001, 7.723], [4.927, 6.945, 5.243], [1.484, 4.488, 8.677], [4.071, 4.744, 0.506], [7.627, 8.973, 1.352], [0.93, 2.792, 6.676], [0.109, 2.628, 3.598], [8.287, 0.183, 4.182], [3.806, 3.561, 8.856], [0.126, 7.474, 5.364], [4.412, 7.817, 2.912], [5.707, 2.668, 5.267], [9.255, 6.109, 4.808], [7.152, 4.301, 3.871], [8.088, 4.334, 2.63], [4.18, 6.146, 9.075], [6.402, 6.543, 3.348], [6.909, 3.005, 0.526], [8.806, 5.755, 8.216], [2.72, 7.858, 4.641], [5.135, 8.68, 8.09], [6.008, 2.247, 9.027], [0.123, 1.949, 5.976], [6.052, 7.605, 8.125], [8.8, 5.491, 0.424], [4.103, 8.654, 8.968], [5.174, 4.368, 1.489], [0.078, 0.274, 3.391], [6.5, 5.533, 4.191], [4.293, 2.485, 5.943], [9.288, 7.289, 2.485], [4.735, 7.504, 1.59]], "H": [[3.675, 1.974, 5.21], [3.704, 6.073, 8.098], [2.39, 0.711, 4.898], [5.517, 0.807, 4.429], [6.283, 5.612, 8.773], [8.708, 8.203, 8.829], [4.233, 1.073, 2.652], [3.216, 5.811, 4.556], [0.126, 0.897, 6.212], [3.051, 6.391, 6.205], [5.952, 8.493, 4.067], [5.322, 4.824, 7.275], [2.748, 3.679, 2.532], [3.162, 4.81, 1.07], [2.917, 8.314, 7.155], [6.58, 9.046, 1.075], [2.104, 5.179, 2.122], [6.456, 1.332, 8.667], [5.081, 7.661, 6.036], [6.521, 1.435, 2.447], [7.48, 7.56, 4.583], [3.809, 3.435, 6.158], [3.233, 1.102, 0.561], [1.683, 6.918, 8.819], [1.765, 4.01, 4.133], [7.026, 3.093, 7.003]]}}, "structure_relaxed_by_dft": {"cubic_cell_side_angstrom": 9.304, "positions_angstrom": {"C": [[0.176, 0.657, 0.05], [0.551, 6.54, 1.241], [0.901, 8.462, 7.457], [2.493, 3.469, 8.444], [7.23, 8.639, 6.289], [8.387, 6.848, 7.472], [9.272, 4.615, 5.252], [5.237, 0.451, 7.166], [2.176, 9.066, 6.898], [8.43, 0.842, 0.906], [8.212, 2.822, 2.516], [3.022, 0.301, 9.183], [8.072, 8.331, 5.062], [2.162, 8.816, 2.404], [1.096, 5.173, 1.776], [2.178, 9.064, 5.373], [5.689, 6.498, 9.02], [9.259, 6.176, 3.489], [7.603, 5.207, 1.453], [4.739, 2.502, 8.495], [5.433, 7.527, 3.916], [6.562, 4.259, 0.974], [6.993, 6.612, 1.979], [5.846, 6.895, 1.145], [0.203, 7.541, 6.781], [7.973, 7.786, 1.919], [7.5, 1.407, 4.363], [4.933, 3.661, 2.649], [7.201, 7.67, 7.35], [0.859, 8.4, 3.114], [6.227, 1.262, 5.1], [5.76, 5.703, 5.414], [8.526, 2.396, 4.878], [0.423, 8.575, 8.859], [0.659, 4.965, 7.68], [5.908, 4.804, 6.391], [6.711, 3.582, 6.094], [0.701, 3.981, 3.984], [6.992, 2.124, 3.12], [6.037, 3.222, 3.659], [3.373, 1.748, 2.738], [0.182, 4.879, 2.926], [0.86, 1.436, 3.146], [1.782, 2.251, 7.883], [3.181, 8.172, 3.284], [3.6, 3.079, 2.745], [0.191, 2.936, 0.445], [3.752, 7.563, 0.542], [1.259, 8.118, 4.601], [2.116, 1.062, 2.69], [4.261, 1.596, 7.294], [0.765, 1.957, 8.99], [0.642, 4.208, 6.502], [1.285, 7.533, 0.32], [2.414, 8.339, 0.886], [8.272, 2.369, 1.081], [7.903, 3.785, 5.115], [0.629, 4.391, 0.563], [3.41, 6.641, 5.221], [6.269, 0.365, 6.256], [2.726, 1.004, 7.717], [4.91, 6.923, 5.253], [1.503, 4.516, 8.68], [4.064, 4.748, 0.501], [7.623, 8.985, 1.354], [0.909, 2.779, 6.68], [0.101, 2.629, 3.597], [8.287, 0.19, 4.168], [3.792, 3.55, 8.861], [0.123, 7.481, 5.354], [4.413, 7.82, 2.915], [5.704, 2.667, 5.267], [9.283, 6.112, 4.807], [7.161, 4.302, 3.876], [8.098, 4.337, 2.634], [4.171, 6.16, 9.074], [6.403, 6.546, 3.361], [6.912, 3.008, 0.516], [8.817, 5.773, 8.221], [2.72, 7.837, 4.637], [5.134, 8.69, 8.071], [5.996, 2.242, 9.02], [0.111, 1.933, 5.982], [6.05, 7.614, 8.113], [8.808, 5.491, 0.433], [4.115, 8.678, 8.974], [5.165, 4.362, 1.475], [0.073, 0.282, 3.373], [6.504, 5.534, 4.203], [4.285, 2.491, 5.942], [9.294, 7.289, 2.481], [4.754, 7.516, 1.596]], "H": [[3.659, 1.987, 5.207], [3.69, 6.087, 8.095], [2.415, 0.708, 4.921], [5.509, 0.81, 4.393], [6.289, 5.622, 8.765], [8.722, 8.181, 8.865], [4.239, 1.085, 2.733], [3.196, 5.776, 4.577], [0.136, 0.874, 6.192], [3.034, 6.391, 6.219], [5.928, 8.481, 4.104], [5.321, 4.816, 7.296], [2.745, 3.71, 2.572], [3.159, 4.813, 1.075], [2.93, 8.309, 7.163], [6.571, 9.052, 1.071], [2.118, 5.183, 2.144], [6.472, 1.345, 8.634], [5.057, 7.636, 6.054], [6.499, 1.432, 2.439], [7.5, 7.562, 4.532], [3.806, 3.451, 6.151], [3.244, 1.129, 0.561], [1.717, 6.908, 8.842], [1.777, 4.005, 4.147], [7.037, 3.072, 7.004]]}}, "run_times": ["melt and quenches on learned NEPs in LAMMPS, and an anneal on PET-MAD-S 1.6, 6 runs (118 to 119 atoms): 5,375 to 9,126 s each on 4 vCPUs (AMD EPYC).", "r²SCAN+rVV10 relaxation in VASP, 6 runs (118 to 119 atoms): 313 to 857 s each on 16 vCPUs (AMD EPYC, Intel Xeon).", "r²SCAN response to a field in VASP, with no result, 3 runs: 32 to 54 s each on 16 vCPUs (AMD EPYC, Intel Xeon).", "r²SCAN+rVV10 elastic constants in VASP, 6 runs (118 to 119 atoms): 567 to 953 s each on 16 vCPUs (AMD EPYC, Intel Xeon).", "HSE06 levels in VASP, 4 runs (118 atoms): 67 to 139 s each on 16 vCPUs (AMD EPYC).", "r²SCAN optical spectrum in VASP, 4 runs (118 atoms): 295 to 368 s each on 16 vCPUs (AMD EPYC).", "r²SCAN response to a field in VASP (118 atoms): 1,453 s on 16 vCPUs (AMD EPYC).", "r²SCAN+rVV10 force constants in VASP (118 atoms): 593 s on 16 vCPUs (AMD EPYC)."]}